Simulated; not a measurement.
{"formula": "BaYAuTe2S", "space_group": "Cmcm", "property": "dielectric response", "method": {"name": "r²SCAN perturbation theory for the field, and r²SCAN+rVV10 finite displacements for the vibrations, at 0 K", "program": "dft", "known_error": "In our tests against measurements, in r²SCAN, electronic permittivities over 5, in transition metals' compounds, were typically 16% too high (12 crystals)."}, "notes": ["In our tests on crystals that have gaps under 1.5 eV and no Pb or Bi, the electronic permittivity was up to 40% off.", "The indices and the reflectance, at normal incidence, hold well below the gap and above the vibrations, and the polarisability is by Clausius and Mossotti's relation. A single permittivity is a mean over directions, and the single index and the reflectance follow from the mean electronic permittivity. The principal indices are listed lowest first, and the birefringence is their spread.", "Tensors have x along a and y in the plane of a and b, and a Born tensor is that of the atom at its site's listed position, with a row for each direction of the field.", "The listed frequencies are harmonic, at Γ and transverse, with each degenerate set given once, and a negative one is imaginary. Stability away from Γ wasn't calculated.", "The values leave out spin–orbit coupling.", "The remaining notes are on the crystal's structure and ground state.", "Without spin–orbit coupling, a narrow gap in r²SCAN+rVV10 of a compound of Sb, Te, Hg or Tl can be too wide as well as too narrow."], "caution": "Some of these results are doubtful; see the notes after them.", "values": {"static_permittivity": null, "electronic_permittivity": 8.36, "ionic_permittivity": null, "refractive_index": 2.89, "principal_refractive_indices": [2.836, 2.887, 2.948], "birefringence": 0.111, "reflectance_below_the_gap": 0.236, "electronic_polarisability_Å3_per_formula_unit": 29.1, "static_permittivity_tensor": null, "electronic_permittivity_tensor": [[8.69, 0, 0], [0, 8.05, 0], [0, 0, 8.33]], "born_charges_e": [{"site": "Ba", "mean": 2.98, "tensor": [[2.45, 0, 0], [0, 3.62, 0], [0, 0, 2.86]]}, {"site": "Y", "mean": 3.76, "tensor": [[4.42, 0, 0], [0, 2.58, 0.79], [0, 0.34, 4.29]]}, {"site": "Au", "mean": 0.78, "tensor": [[1.02, 0, 0], [0, 0.74, 0], [0, 0, 0.57]]}, {"site": "Te", "mean": -2.36, "tensor": [[-2.55, 0, 0], [0, -2.32, 0.19], [0, 0.31, -2.21]]}, {"site": "S", "mean": -2.8, "tensor": [[-2.79, 0, 0], [0, -2.31, 0], [0, 0, -3.31]]}], "infrared_active_frequencies_cm-1": [-15, 45, 60, 62, 79, 90, 91, 115, 122, 130, 150, 163, 173, 174, 214, 217], "permittivity_that_each_adds": null, "other_optical_frequencies_cm-1": [8, 38, 48, 49, 59, 70, 90, 94, 100, 106, 120, 128, 138, 138, 214, 215, 219], "highest_polar_longitudinal_frequency_cm-1": 246}, "structure": {"cell": {"a": 4.35, "b": 14.744, "c": 10.708}, "sites": [["Ba", "4c", 0, 0.2715, 0.25], ["Y", "4a", 0, 0, 0], ["Au", "4c", 0, 0.5232, 0.25], ["Te", "8f", 0, 0.3561, 0.5544], ["S", "4c", 0, 0.9311, 0.25]], "relaxed_in": "r²SCAN+rVV10", "starting_structure": "a calculated one from the Open Quantum Materials Database"}, "ground_state": {"method": "r²SCAN+rVV10", "program": "dft", "energy_above_hull_meV_per_atom": 73, "magnetic_order": "none"}, "notes_on_the_results": {"notes": ["The least direct gap is only 1.24 eV in r²SCAN+rVV10, whose gaps are usually too narrow, so the electronic permittivity and the figures that grow with it may be too large. In our tests r²SCAN's ε∞ was 7% above measurement in GaAs, but 29% in Cu₂O, whose band edge has d states.", "The static permittivity is too unsure to count as a result. A polar vibration, at 15i cm⁻¹, is too near zero to tell whether the crystal would distort, since for such a vibration a real frequency under 20 cm⁻¹ can't be told from an imaginary one. From the electrons and the real vibrations alone, the static permittivity would be 16.2 along a, 14.8 along b and 20.8 along c, with a mean of 17.3.", "The lowest optical vibration's kinetic energy is 69% Au and 22% Te, and the highest one's 96% S.", "The structure's symmetry forbids piezoelectricity."]}, "run_times": {"this_property": ["r²SCAN+rVV10 finite-difference Γ-point phonons with their ground state, 2 runs (12 atoms): 2.0 min (80 k-points) and 5.5 min (288 k-points) on 16 vCPUs (Intel Xeon).", "r²SCAN DFPT permittivity and Born charges with their ground state (12 atoms, 80 k-points, further k-points of its own for the field's response): 2.2 min on 16 vCPUs (Intel Xeon).", "Together these used 2.6 vCPU-hours."]}}